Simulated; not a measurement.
{"formula": "La3Mg7Pt4", "space_group": "C2/m", "property": "relaxed structure and formation energy", "method": {"name": "r²SCAN", "program": "our DFT code", "known_error": "On alloys and other crystals with few anions or none in our tests, it missed measured formation enthalpies by 0.05 eV per atom and volumes by 1.5% on average. Its competing phases and elements may have used any of our builds. Put on one zero, their energies agreed within 0.13 meV per atom in nine of ten, but about one magnetic run in fifty ended in another state."}, "notes": ["A learned potential took the relaxation's first steps, and DFT finished it. No distortion of lower symmetry was looked for, except any that an order of spins or orbitals brings, so the crystal may be unstable against one.", "The values with spin–orbit coupling rest on a further run, with no atom moved. All the others leave it out. In our tests on six compounds, our DFT code and VASP differed by 0.01 eV per atom on average in the coupling's effect on the formation energy.", "The hull is built from a list of measured and predicted phases of these elements, in the same method. Most of those were relaxed by a learned potential and then loosely by DFT, which in a few left the potential's cell as it was.", "In our tests the cohesive energies of 22 transition metals missed by 0.4 eV per atom on average, and a compound carries its elements' errors in proportion.", "The states at the Fermi level are averaged over about 0.1 eV.", "A label such as La1 counts that element's sites, in the structure's order.", "The formation energy is relative to double hcp La, hcp Mg and fcc Pt.", "Our list of phases has no other structure of this formula, so none was compared."], "values": {"formation_energy_eV_per_atom": -0.768, "energy_above_hull_meV_per_atom": 36, "cohesive_energy_eV_per_atom": 4.09, "band_gap_eV": 0.0, "states_at_fermi_level_per_eV_per_atom": 0.62, "unenhanced_sommerfeld_coefficient_mJ_per_K2_per_mol_of_atoms": 1.45, "density_g_per_cm3": 7.28, "volume_Å3_per_atom": 22.28, "magnetic_order": "none", "formation_energy_with_spin_orbit_eV_per_atom": -0.75, "band_gap_with_spin_orbit_eV": 0.0, "states_at_fermi_level_with_spin_orbit_per_eV_per_atom": 0.62, "dimensions_of_bonding": 3, "is_polar": false, "nearest_neighbours_Å": {"Mg–Pt": 2.68, "La–Pt": 3.05}, "neighbours": {"La1": "6 Pt (2 at 3.27 and 4 at 3.35 Å) and 10 Mg (4 at 3.60, 4 at 3.71 and 2 at 3.78 Å)", "La2": "4 Pt (2 at 3.05 and 2 at 3.13 Å) and 10 Mg at 3.26 to 3.72 Å", "Mg1": "2 Pt at 2.81 Å (180° apart), 6 Mg (4 at 3.14 and 2 at 3.24 Å) and 4 La at 3.49 Å [distorted cuboctahedron]", "Mg2": "3 Pt (2 at 2.77 and 1 at 2.87 Å), 5 Mg (2 at 3.03, 2 at 3.10 and 1 at 3.24 Å) and 4 La (1 at 3.30, 2 at 3.52 and 1 at 3.78 Å)", "Mg3": "4 Pt (2 at 2.73, 1 at 2.81 and 1 at 2.88 Å), 3 Mg (1 at 3.01 and 2 at 3.28 Å) and 5 La (2 at 3.26, 1 at 3.31 and 2 at 3.60 Å)", "Mg4": "3 Pt (1 at 2.68 and 2 at 2.74 Å), 5 Mg (1 at 3.01, 2 at 3.03 and 2 at 3.14 Å) and 4 La (1 at 3.41, 2 at 3.71 and 1 at 3.72 Å)", "Pt1": "6 Mg at 2.73 to 2.88 Å and 3 La (2 at 3.13 and 1 at 3.27 Å)", "Pt2": "5 Mg at 2.68 to 2.87 Å and 4 La (2 at 3.05 and 2 at 3.35 Å)"}, "lowest_mixture_of_other_formulas": [{"formula": "LaMgPt", "space_group": "P-62m", "share_of_atoms": 0.429, "formation_energy_eV_per_atom": -0.959, "structure_is_by_analogy": true}, {"formula": "Mg3Pt", "space_group": "P6_3cm", "share_of_atoms": 0.286, "formation_energy_eV_per_atom": -0.62, "structure_is_from": "the Materials Project"}, {"formula": "LaMg2Pt", "space_group": "Cmcm", "share_of_atoms": 0.286, "formation_energy_eV_per_atom": -0.753, "structure_is_by_analogy": true}], "energy_above_that_mixture_meV_per_atom": 36}, "structure": {"cell": {"a": 16.433, "b": 4.325, "c": 10.573, "beta": 123.87}, "sites": [["La", "2a", 0, 0, 0], ["La", "4i", 0.3018, 0, 0.2847], ["Mg", "2c", 0, 0, 0.5], ["Mg", "4i", 0.1687, 0, 0.4303], ["Mg", "4i", 0.321, 0, 0.9893], ["Mg", "4i", 0.4869, 0, 0.704], ["Pt", "4i", 0.1103, 0, 0.8205], ["Pt", "4i", 0.3371, 0, 0.7386]], "relaxed_in": "r²SCAN", "before_relaxation": {"source": "a calculated one from the Alexandria database", "space_group": "C2/m", "cell": {"a": 16.493, "b": 4.335, "c": 10.585, "beta": 123.58}, "sites": [["La", "2a", 0, 0, 0], ["La", "4i", 0.3034, 0, 0.2859], ["Mg", "2c", 0, 0, 0.5], ["Mg", "4i", 0.1693, 0, 0.4315], ["Mg", "4i", 0.3212, 0, 0.9883], ["Mg", "4i", 0.4869, 0, 0.7039], ["Pt", "4i", 0.1108, 0, 0.8205], ["Pt", "4i", 0.337, 0, 0.7394]]}}, "notes_on_the_results": {"notes": ["The relaxed crystal is itself among the listed phases, one from Alexandria.", "No lower state came from starting with parallel or opposed spins."]}, "run_times": {"relaxation_and_ground_state": ["The learned potential PET-MAD, first guess at the structure, which DFT may not use (14 atoms): 11 s on 4 vCPUs (AMD EPYC).", "Our DFT code, r²SCAN single point, 4 runs (14 atoms): from 18 s (120 k-points, light settings) to 30 s (36 k-points, spin-polarised) on 4 vCPUs (AMD EPYC), summing to 90 s.", "Our DFT code, r²SCAN single point, 11 runs: from 9 s (14 atoms, 144 k-points, light settings) to 37 s (28 atoms, 60 k-points, spin-polarised, light settings) on 16 vCPUs (AMD EPYC), summing to 3.7 min.", "Our DFT code, r²SCAN relaxation (14 atoms, 135 k-points, 5 steps): 16 s on 16 vCPUs (AMD EPYC).", "Our DFT code, r²SCAN single point with band energies (14 atoms, 160 k-points, bands at 218 k-points): 19 s on 16 vCPUs (AMD EPYC).", "Our DFT code, r²SCAN single point with density of states (14 atoms, 81 k-points, 648-point k-mesh for the density of states): 13 s on 16 vCPUs (AMD EPYC).", "Our DFT code, r²SCAN+SOC single point with density of states (14 atoms, 81 k-points, 648-point k-mesh for the density of states): 63 s on 16 vCPUs (AMD EPYC).", "Together these used 96 vCPU-minutes."]}}